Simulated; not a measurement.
{"formula": "Na3Cr(PO4)2", "space_group": "C2/m", "property": "relaxed structure and formation energy", "method": {"name": "r²SCAN+U (U = 1 eV on Cr)", "program": "dft", "known_error": "On oxides and halides with a U in our tests, it missed measured formation enthalpies by 0.03 eV per atom and volumes by 1% on average. Its competing phases and elements may have used any of our builds. Put on one zero, their energies agreed within 0.13 meV per atom in nine of ten, but about one magnetic run in fifty ended in another state."}, "notes": ["A learned potential took the relaxation's first steps, and DFT finished it. No distortion of lower symmetry was looked for, except any that an order of spins or orbitals brings, so the crystal may be unstable against one.", "The hull is built from a list of measured and predicted phases of these elements, in the same method. Most of those were relaxed by a learned potential and then loosely by DFT, which in a few left the potential's cell as it was.", "The energies of the metals with a U, and of O₂, F₂ and Cl₂, each have a shift that is fitted to measured formation enthalpies.", "A label such as Na1 counts that element's sites, in the structure's order.", "The formation energy is relative to bcc Na, Cr's fitted energy, black P (measured enthalpies usually start from red P or else from white P, which lies higher) and O₂'s fitted energy.", "Our list of phases has no other structure of this formula, so none was compared.", "Its gap is called direct or indirect in the zone of the magnetic cell, which is twice as large as the crystal's primitive cell and folds its bands.", "In our tests on oxides, the gap in r²SCAN with a U missed measured ones by 0.5 eV on average, and was about as often too wide as too narrow.", "r²SCAN+U can choose the wrong magnetic order, or give one to a crystal that really has none."], "values": {"formation_energy_eV_per_atom": -2.515, "energy_above_hull_meV_per_atom": 0, "band_gap_eV": 3.42, "gap_is_direct": false, "least_direct_gap_eV": 3.47, "density_g_per_cm3": 3.32, "volume_Å3_per_atom": 11.12, "magnetic_order": "antiferromagnetic", "kind_of_order_is_decided_in_this_method": true, "net_moment_μB_per_formula_unit": 0.0, "dimensions_of_bonding": 3, "is_polar": false, "nearest_neighbours_Å": {"P–O": 1.51, "Cr–O": 1.97, "Na–O": 2.25}, "neighbours": {"Na1": "6 O (2 at 2.28 and 4 at 2.52 Å)", "Na2": "8 O at 2.25 to 2.87 Å [2 more O at 3.10 Å]", "Cr": "6 O (2 at 1.97 and 4 at 2.02 Å) [CrO₆ octahedron]", "P": "4 O (1 at 1.51, 1 at 1.53 and 2 at 1.56 Å)", "O1": "1 P at 1.53 Å, 1 Cr at 1.97 Å (P–O–Cr 141°) and 1 Na at 2.34 Å", "O2": "1 P at 1.51 Å and 4 Na (1 at 2.25, 1 at 2.28 and 2 at 2.87 Å)", "O3": "1 P at 1.56 Å, 1 Cr at 2.02 Å (P–O–Cr 134°) and 3 Na (1 at 2.42, 1 at 2.52 and 1 at 2.66 Å)"}, "shortest_distances_of_other_pairs_Å": {"Na–P": 2.96, "Na–Na": 3.04, "Na–Cr": 3.19}, "lowest_mixture_of_other_formulas": [{"formula": "Na3Cr2(PO4)3", "space_group": "C2/c", "share_of_atoms": 0.476, "formation_energy_eV_per_atom": -2.524, "structure_is_by_analogy": true}, {"formula": "Na4P2O7", "space_group": "P2_12_12_1", "share_of_atoms": 0.464, "formation_energy_eV_per_atom": -2.502, "structure_is_from": "the Materials Project"}, {"formula": "Cr2O3", "space_group": "R-3c", "share_of_atoms": 0.059, "formation_energy_eV_per_atom": -2.375, "structure_is_from": "the Materials Project"}], "energy_above_that_mixture_meV_per_atom": -11}, "measured": ["Measured on Na3Cr(PO4)2 (C2/c): saturation moment per atom 0.2071 μB (powder, in a saturating field, 1.6 K, pulsed-field magnetisation scaled to SQUID data)."], "structure": {"cell": {"a": 8.423, "b": 5.304, "c": 6.969, "beta": 90.79}, "sites": [["Na", "2a", 0, 0, 0], ["Na", "4i", 0.3064, 0, 0.7751], ["Cr", "2c", 0, 0, 0.5], ["P", "4i", 0.3467, 0, 0.2841], ["O", "4i", 0.2301, 0, 0.451], ["O", "4i", 0.2607, 0, 0.093], ["O", "8j", 0.0436, 0.2624, 0.7032]], "relaxed_in": "r²SCAN+U (U = 1 eV on Cr)", "before_relaxation": {"source": "a calculated one, made by putting other elements into a structure from the Materials Project or the Crystallography Open Database and relaxing it with the learned potential PET-OMat", "space_group": "C2/m", "cell": {"a": 8.583, "b": 5.373, "c": 7.035, "beta": 90.64}, "sites": [["Na", "2a", 0, 0, 0], ["Na", "4i", 0.3084, 0, 0.7744], ["Cr", "2c", 0, 0, 0.5], ["P", "4i", 0.3457, 0, 0.2836], ["O", "4i", 0.23, 0, 0.4504], ["O", "4i", 0.2608, 0, 0.093], ["O", "8j", 0.0453, 0.2635, 0.7043]]}}, "notes_on_the_results": {"notes": ["Through its 6 O, Na1 shares faces with 2 Na, edges with 4 Na and 2 Cr, and corners with 6 P. Through its 8 O, Na2 shares faces with 1 Na and 1 Cr, edges with 4 Na and 3 P, and corners with 6 Na, 2 Cr and 2 P. Through its 6 O, Cr shares faces with 2 Na, edges with 2 Na, and corners with 4 Na and 6 P. Through its 4 O, P shares edges with 3 Na, and corners with 5 Na and 3 Cr.", "The relaxed crystal is itself among the listed phases, one built by analogy with a form of Na₃InP₂O₈.", "Occupations of the d shells' natural orbitals, out of 1 for each spin, with U = 1 eV on Cr: Cr, majority 0.98 × 3, 0.28 × 2 and minority 0.22, 0.21, 0.09 × 2, 0.07."]}, "run_times": {"relaxation_and_ground_state": ["The learned potential PET-OMat, first guess at the structure, which DFT may not use (14 atoms): 22 s on 4 vCPUs (AMD EPYC).", "r²SCAN+U single point, 6 runs (14 atoms): from 9 s (64 k-points, light settings) to 17 s (64 k-points, spin-polarised) on 4 vCPUs (Intel Xeon), summing to 78 s.", "r²SCAN+U single point, 8 runs (spin-polarised): from 4 s (28 atoms, 36 k-points, light settings) to 15 s (28 atoms, 144 k-points) on 16 vCPUs, summing to 78 s.", "r²SCAN+U relaxation (14 atoms, 64 k-points, spin-polarised, 6 steps): 11 s on 16 vCPUs (Intel Xeon).", "r²SCAN+U single point with band energies, 2 runs (28 atoms, 144 k-points, spin-polarised): 33 s (bands at 83 k-points) and 1.9 min (bands at 156 k-points) on 16 vCPUs.", "Together these used 69 vCPU-minutes."]}}